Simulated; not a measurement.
{"formula": "Hf3Cu4Ga2", "space_group": "C2/m", "property": "orbital make-up of the electronic states", "method": {"name": "r²SCAN, with Löwdin's projections of the states", "program": "our DFT code", "known_error": "In our tests on 61 crystals, our DFT code and VASP agreed within 0.05 eV on a centre and 1 point on a share nine times in ten, but another choice of orbitals often changes a share by 10 to 60% of itself, and typically moves a centre by 0.1 eV, or by 0.3 for an early metal's d and 0.7 for a metal's p."}, "notes": ["Our DFT code projects the states on free atoms' orbitals, made orthogonal by Löwdin's method, and our own script averages over energy, so counts and shares are approximate.", "A shell's centre is the mean energy of the middle 80% of its filled states, over all its element's atoms, and its marks are the means around their 10% and 90% points. Its count includes its share of the bonds, so a formally empty shell has one too.", "Energies are from the Fermi level, and states are counted down to −12 eV, or −17 for Hf 5d, Ga 4s and Ga 4p. A shell may have gaps between its marks, so its centre is a mean and needn't be a level. Weight in a distant band can pull a mark far out, and the centre too.", "Densities of states are of both spins, and are converged to about 5%, except beside narrow peaks and in dips. Those at the Fermi level are averaged over about 0.1 eV, so beside a steep edge they take in its tail.", "The rest of the states lies in shells that aren't named, such as most elements' outer s, or in no orbital, as between the atoms. Most metals' empty p shells aren't projected on, so their neighbours' counts and shares take in part of that weight.", "These states are calculated without spin–orbit coupling, which would split Hf 5d."], "structure": {"cell": {"a": 9.578, "b": 4.163, "c": 7.937, "beta": 116.64}, "sites": [["Hf", "2a", 0, 0, 0], ["Hf", "4i", 0.3406, 0, 0.3211], ["Cu", "4i", 0.0847, 0, 0.4197], ["Cu", "4i", 0.2932, 0, 0.9598], ["Ga", "4i", 0.3813, 0, 0.7166]], "relaxed_in": "r²SCAN", "starting_structure": "a calculated one from the Alexandria database"}, "values": {"filled_shells": {"Hf 5d": {"electrons_per_atom": 3.1, "centre_eV": -2.4, "lower_mark_eV": -5.8, "upper_mark_eV": -0.3}, "Cu 3d": {"electrons_per_atom": 9.6, "centre_eV": -3.43, "lower_mark_eV": -4.3, "upper_mark_eV": -2.4}, "Ga 4s": {"electrons_per_atom": 1.2, "centre_eV": -7.07, "lower_mark_eV": -9.0, "upper_mark_eV": -2.5}, "Ga 4p": {"electrons_per_atom": 2.9, "centre_eV": -2.89, "lower_mark_eV": -6.0, "upper_mark_eV": -0.6}}, "states_at_the_fermi_level_per_eV_per_atom": 0.52, "mean_states_per_eV_per_atom_in_ranges_from_the_fermi_level": {"−1.5 to 0 eV": 0.61, "−0.3 to 0 eV": 0.56, "0 to 0.3 eV": 0.51, "0 to 1.5 eV": 0.43}, "shares_at_the_fermi_level_percent": {"Hf 5d": 64, "Cu 3d": 13, "Ga 4p": 12, "the rest": 10}, "states_at_the_fermi_level_per_eV_per_atom_of_its_element": {"Hf 5d": 1.01, "Cu 3d": 0.15, "Ga 4s": 0.01, "Ga 4p": 0.28}}, "ground_state": {"method": "r²SCAN", "program": "our DFT code", "energy_above_hull_meV_per_atom": 54, "magnetic_order": "none"}, "notes_on_the_results": {"notes": ["Within 1.5 eV of the Fermi level the density of states, per eV and atom and averaged over about 0.1 eV, is highest (0.74) at −0.50 eV. Within 1.5 eV of the Fermi level it is lowest (0.31) at +1.20 eV.", "The remaining notes are on the crystal's structure and ground state.", "Another structure of this formula, one built by analogy with a form of Hf₃Cu₄Si₂, in space group P-62m, lies 45 meV per atom below the crystal."]}, "run_times": {"this_property": ["Our DFT code, r²SCAN single point with density of states (9 atoms, 10×10×10 k-mesh, 18×18×18 k-mesh for the density of states): 2.1 min on 16 vCPUs (Intel Xeon)."]}}